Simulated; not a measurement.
{"formula": "Pd2O3", "space_group": "Cmmm", "property": "electric field gradients and quadrupole couplings", "method": {"name": "r²SCAN", "program": "dft", "known_error": "In our tests on 74 crystals, none a known magnet or with a U, 83 quadrupole couplings lay typically 10% from the measured ones, but small ones can be far off, and in four salts with nearly degenerate d orbitals Fe's Mössbauer splittings were mostly 1.6 to 3 times too large."}, "notes": ["The gradients are for atoms at rest. Vzz is the tensor's principal value of largest size. A coupling is the size of eQVzz/h, for the isotope's tabulated quadrupole moment Q (Stone, IAEA, INDC(NDS)-0833, 2021). A site's number counts its element's sites in the structure's order.", "The gradients are those of the magnetic state, whose order, uneven filling of the orbitals or slight distortion can give a site a gradient or an asymmetry that the structure's symmetry forbids. Where it makes a site's atoms differ, the largest is given. An NQR line leaves out the hyperfine field of that order, which would split it.", "The remaining notes are on the crystal's structure and ground state.", "Without a U, r²SCAN can turn an insulating oxide or halide with moments into a metal.", "r²SCAN can give a metal moments that are too large, or that the real one lacks, and can choose the wrong order."], "caution": "Some of these results are doubtful; see the notes after them.", "values": {"sites": {"Pd1": {"Vzz_1e21_V_per_m2": null}, "Pd2": {"Vzz_1e21_V_per_m2": null}, "Pd3": {"Vzz_1e21_V_per_m2": null}, "O1": {"Vzz_1e21_V_per_m2": -4.46, "asymmetry": 0.25, "Vzz_axis": "along c", "isotope": "17O", "quadrupole_coupling_size_MHz": 2.76, "highest_NQR_line_MHz": 0.819}, "O2": {"Vzz_1e21_V_per_m2": -9.46, "asymmetry": 0.03, "Vzz_axis": "at 71° to its shortest bond (to Pd)", "isotope": "17O", "quadrupole_coupling_size_MHz": 5.85, "highest_NQR_line_MHz": 1.76}}}, "structure": {"cell": {"a": 7.366, "b": 10.049, "c": 3.07}, "sites": [["Pd", "2a", 0, 0, 0], ["Pd", "2b", 0.5, 0, 0], ["Pd", "4f", 0.25, 0.25, 0.5], ["O", "4j", 0, 0.1411, 0.5], ["O", "8p", 0.1993, 0.3716, 0]], "relaxed_in": "r²SCAN", "starting_structure": "a calculated one from the Open Quantum Materials Database"}, "ground_state": {"method": "r²SCAN", "program": "dft", "energy_above_hull_meV_per_atom": 0, "magnetic_order": "ferromagnetic", "kind_of_order_is_decided_in_this_method": false}, "notes_on_the_results": {"notes": ["In 10²¹ V/m², Vzz comes out as −15.1 (asymmetry 0.37) at Pd1, −3.64 (asymmetry 0.70) at Pd2 and +1.25 (asymmetry 0.38) at Pd3. That isn't given as a value, since it's what is left of large parts that cancel, on which our codes have disagreed.", "By Löwdin's projections, O1's p orbital along the axis of Vzz holds 1.66 electrons, and the two across it 1.57 each on average; O2's p orbital along the axis of Vzz holds 1.77 electrons, and the two across it 1.55 each on average. These counts move charge from anions to cations, so they compare only between sites with like neighbours, and to about 0.03 electron. In our tests such counts followed large changes of a gradient, but not always those of about 10%.", "The remaining notes are on the crystal's structure and ground state.", "The magnetic order is undecided, since the lowest states are too close to rank with confidence."]}, "run_times": {"this_property": ["r²SCAN single point with electric field gradients, 2 runs (10 atoms, spin-polarised): 40 s (1,700 k-points) and 87 s (3,388 k-points) on 16 vCPUs (AMD EPYC).", "r²SCAN single point (10 atoms, 768 k-points, spin-polarised): 30 s on 16 vCPUs (AMD EPYC).", "Together these used 42 vCPU-minutes."]}}